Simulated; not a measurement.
{"formula": "LaRhPF", "space_group": "P4/nmm", "property": "relaxed structure and formation energy", "method": {"name": "r²SCAN", "program": "dft", "known_error": "On compounds other than oxides and halides in our tests, it missed measured formation enthalpies by 0.06 eV per atom and volumes by 1.6% on average. Its competing phases and elements may have used any of our builds. Put on one zero, their energies agreed within 0.13 meV per atom in nine of ten, but about one magnetic run in fifty ended in another state."}, "notes": ["A learned potential took the relaxation's first steps, and DFT finished it. No distortion of lower symmetry was looked for, except any that an order of spins or orbitals brings, so the crystal may be unstable against one.", "The hull is built from a list of measured and predicted phases of these elements, in the same method. Most of those were relaxed by a learned potential and then loosely by DFT, which in a few left the potential's cell as it was.", "In our tests the cohesive energies of 22 transition metals missed by 0.4 eV per atom on average, and a compound carries its elements' errors in proportion.", "The states at the Fermi level are averaged over about 0.1 eV.", "The formation energy is relative to double hcp La, fcc Rh, black P (measured enthalpies usually start from red P or else from white P, which lies higher) and F₂ molecules.", "Our list of phases has no other structure of this formula, so none was compared."], "structure": {"origin_choice": 2, "cell": {"a": 3.924, "c": 8.767}, "sites": [["La", "2c", 0.25, 0.25, 0.3106], ["Rh", "2a", 0.75, 0.25, 0], ["P", "2c", 0.25, 0.25, 0.8457], ["F", "2b", 0.75, 0.25, 0.5]], "relaxed_in": "r²SCAN", "before_relaxation": {"source": "a calculated one from the Alexandria database", "space_group": "P4/nmm", "origin_choice": 2, "cell": {"a": 3.953, "c": 8.76}, "sites": [["La", "2c", 0.25, 0.25, 0.3096], ["Rh", "2a", 0.75, 0.25, 0], ["P", "2c", 0.25, 0.25, 0.844], ["F", "2b", 0.75, 0.25, 0.5]]}}, "values": {"formation_energy_eV_per_atom": -2.359, "energy_above_hull_meV_per_atom": 28, "cohesive_energy_eV_per_atom": 5.77, "band_gap_eV": 0.0, "states_at_fermi_level_per_eV_per_atom": 0.24, "unenhanced_sommerfeld_coefficient_mJ_per_K2_per_mol_of_atoms": 0.57, "density_g_per_cm3": 7.18, "volume_Å3_per_atom": 16.87, "magnetic_order": "none", "dimensions_of_bonding": 3, "is_polar": false, "nearest_neighbours_Å": {"Rh–P": 2.38, "La–F": 2.57}, "neighbours": {"La": "4 F at 2.57 Å, 4 P at 3.09 Å and 4 Rh at 3.36 Å", "Rh": "4 P at 2.38 Å, 4 Rh at 2.77 Å and 4 La at 3.36 Å [RhP₄ tetrahedron]", "P": "4 Rh at 2.38 Å and 4 La at 3.09 Å", "F": "4 La at 2.57 Å"}, "shortest_distances_of_other_pairs_Å": {"La–La": 3.92}, "lowest_mixture_of_other_formulas": [{"formula": "La7Rh17P12", "space_group": "C2/m", "share_of_atoms": 0.429, "formation_energy_eV_per_atom": -1.214, "structure_is_by_analogy": true}, {"formula": "LaF3", "space_group": "P-3c1", "share_of_atoms": 0.333, "formation_energy_eV_per_atom": -4.508, "structure_is_from": "the Materials Project"}, {"formula": "LaP", "space_group": "Fm-3m", "share_of_atoms": 0.167, "formation_energy_eV_per_atom": -1.823, "structure_is_from": "the Materials Project"}, {"formula": "Rh2P", "space_group": "Fm-3m", "share_of_atoms": 0.071, "formation_energy_eV_per_atom": -0.844, "structure_is_from": "the Materials Project"}], "energy_above_that_mixture_meV_per_atom": 28}, "notes_on_the_results": {"notes": ["Through its 4 P and 4 F, La shares faces with 4 La, edges with 4 La and 4 Rh, and corners with 4 La and 8 Rh. Through its 4 P, Rh shares edges with 4 La and 4 Rh, and corners with 8 La and 4 Rh (Rh–P–Rh 111°).", "No lower state came from starting with parallel or opposed spins.", "It has no gap, as the valence and conduction bands overlap, by at least 0.24 eV."]}, "run_times": {"relaxation_and_ground_state": ["The learned potential PET-MAD, first guess at the structure, which DFT may not use (8 atoms): 12 s on 4 vCPUs (AMD EPYC).", "r²SCAN single point, 8 runs: from 8 s (8 atoms, 256 k-points, light settings) to 20 s (16 atoms, 128 k-points, spin-polarised, light settings) on 4 vCPUs (AMD EPYC), summing to 2.0 min.", "r²SCAN single point, 2 runs (16 atoms, 128 k-points, spin-polarised, light settings): 9 to 12 s each on 16 vCPUs (AMD EPYC).", "r²SCAN relaxation (8 atoms, 294 k-points, 6 steps): 20 s on 4 vCPUs (AMD EPYC).", "r²SCAN single point with band energies, 3 runs (8 atoms, 294 k-points): from 10 s (bands at 18 k-points) to 16 s (bands at 160 k-points) on 4 vCPUs (AMD EPYC), summing to 36 s.", "r²SCAN single point with band energies (8 atoms, 294 k-points, bands at 488 k-points): 12 s on 16 vCPUs (AMD EPYC).", "Together these used 21 vCPU-minutes."]}}